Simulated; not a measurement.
{"formula": "SrPtSn", "space_group": "P-62m", "property": "orbital make-up of the electronic states", "method": {"name": "r²SCAN, with Löwdin's projections of the states", "program": "our DFT code", "known_error": "In our tests on 61 crystals, our DFT code and VASP agreed within 0.05 eV on a centre and 1 point on a share nine times in ten, but another choice of orbitals often changes a share by 10 to 60% of itself, and typically moves a centre by 0.1 eV, or by 0.3 for an early metal's d and 0.7 for a metal's p."}, "notes": ["Our DFT code projects the states on free atoms' orbitals, made orthogonal by Löwdin's method, and our own script averages over energy, so counts and shares are approximate.", "A shell's centre is the mean energy of the middle 80% of its filled states, over all its element's atoms, and its marks are the means around their 10% and 90% points. Its count includes its share of the bonds, so a formally empty shell has one too.", "Energies are from the Fermi level, and states are counted down to −12 eV, or −17 for Sn 5s and Sn 5p. A shell may have gaps between its marks, so its centre is a mean and needn't be a level. Weight in a distant band can pull a mark far out, and the centre too.", "Densities of states are of both spins, and are converged to about 5%, except beside narrow peaks and in dips. Those at the Fermi level are averaged over about 0.1 eV, so beside a steep edge they take in its tail.", "The rest of the states lies in shells that aren't named, such as most elements' outer s, or in no orbital, as between the atoms. Most metals' empty p shells aren't projected on, so their neighbours' counts and shares take in part of that weight.", "The empty d shell of Sr is projected on for the shares, and not for the counts.", "The d shell of Sr is wide enough to take in part of the neighbours' states, so its weight at the Fermi level can be too high.", "These states are calculated without spin–orbit coupling, which would split Pt 5d and Sn 5p."], "values": {"filled_shells": {"Pt 5d": {"electrons_per_atom": 9.3, "centre_eV": -3.1, "lower_mark_eV": -4.1, "upper_mark_eV": -2.0}, "Sn 5s": {"electrons_per_atom": 1.6, "centre_eV": -7.38, "lower_mark_eV": -9.5, "upper_mark_eV": -2.4}, "Sn 5p": {"electrons_per_atom": 3.0, "centre_eV": -2.79, "lower_mark_eV": -5.5, "upper_mark_eV": -0.5}}, "states_at_the_fermi_level_per_eV_per_atom": 0.41, "mean_states_per_eV_per_atom_in_ranges_from_the_fermi_level": {"−1.5 to 0 eV": 0.44, "−0.3 to 0 eV": 0.38, "0 to 0.3 eV": 0.45, "0 to 1.5 eV": 0.42}, "shares_at_the_fermi_level_percent": {"Sn 5p": 42, "Sr 4d": 29, "Pt 5d": 17, "Sn 5s": 2, "the rest": 10}, "states_at_the_fermi_level_per_eV_per_atom_of_its_element": {"Sr 4d": 0.36, "Pt 5d": 0.22, "Sn 5s": 0.024, "Sn 5p": 0.52}}, "structure": {"cell": {"a": 7.6, "c": 4.339}, "sites": [["Sr", "3f", 0.4153, 0, 0], ["Pt", "1a", 0, 0, 0], ["Pt", "2d", "1/3", "2/3", 0.5], ["Sn", "3g", 0.7536, 0, 0.5]], "relaxed_in": "r²SCAN", "starting_structure": "a calculated one from the Alexandria database"}, "ground_state": {"method": "r²SCAN", "program": "our DFT code", "energy_above_hull_meV_per_atom": 52, "magnetic_order": "none"}, "notes_on_the_results": {"notes": ["Within 1.5 eV of the Fermi level the density of states, per eV and atom and averaged over about 0.1 eV, is highest (0.60) at −0.65 eV. Within 1.5 eV of the Fermi level it is lowest (0.30) at +0.85 eV.", "The remaining notes are on the crystal's structure and ground state.", "The crystal lies 52 meV per atom above another structure of this formula, a measured one (COD 1535520) in space group Pnma."]}, "run_times": {"this_property": ["Our DFT code, r²SCAN single point with density of states, 2 runs (9 atoms, 288 k-points, 1,500-point k-mesh for the density of states): 26 to 39 s each on 16 vCPUs (Intel Xeon).", "Of these, the runs added for the analysis of the shells (methods run: r²SCAN) used 6.9 vCPU-minutes.", "Of these, the runs added for the analysis of the Fermi level (methods run: r²SCAN) used 10 vCPU-minutes.", "A calculation may also rest on runs that weren't added for it."]}}